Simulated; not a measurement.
{"formula": "La4IrAu", "space_group": "P2_1/m", "property": "Mössbauer parameters", "of": {"nucleus": "193Ir"}, "method": {"name": "r²SCAN", "program": "our DFT code", "known_error": "In our tests its isomer shifts missed 7 measured ones by 0.12 mm/s on average, of a range of 2.5, but none was in an alloy."}, "notes": ["The parameters are for atoms at rest. They are calculated with harder PAW data than usual. Velocities are for the γ ray of 73 keV. The splitting has the sign of eQVzz, for the ground level's tabulated quadrupole moment Q of +751 mb (Stone, IAEA, INDC(NDS)-0833, 2021).", "The isomer shift is against Ir metal, from the density at the nucleus by a straight line that is fitted to the measured shifts of 7 sites. So few sites make the known error itself unsure, and five of them are complex ions, which we calculated in salts of our own choice. We have compared this nucleus's splitting with measurement in only one oxide, where they agreed.", "Spin–orbit coupling is left out, which can move the gradients at and beside Ir and Au. In our tests it moved some heavy elements' by next to nothing, and Bi's in Bi₂Se₃ by over half.", "In our repeats, our DFT code's and VASP's largest splittings of this nucleus differed by over a quarter in 8 of 34 crystals."], "structure": {"cell": {"a": 6.595, "b": 7.188, "c": 8.194, "beta": 108.79}, "sites": [["La", "2e", 0.0669, 0.25, 0.406], ["La", "2e", 0.068, 0.25, 0.877], ["La", "4f", 0.4891, 0.0042, 0.2655], ["Ir", "2e", 0.7439, 0.25, 0.5619], ["Au", "2e", 0.7236, 0.25, 0.0574]], "relaxed_in": "r²SCAN", "starting_structure": "a calculated one from the Alexandria database"}, "values": {"sites": {"Ir": {"isomer_shift_mm_per_s": 2.9}}}, "ground_state": {"method": "r²SCAN", "program": "our DFT code", "energy_above_hull_meV_per_atom": 44, "magnetic_order": "none"}, "repeats": [{"of": "a Mössbauer calculation", "report": ["Mössbauer parameters of ¹⁹³Ir, by VASP in r²SCAN, for the crystal at rest and without moments. Every atom is held where it was in our DFT code's calculation of the quadrupole splitting.", "Ir: quadrupole splitting −5.27 mm/s, from Vzz = −31.2 along b and η = 0.77.", "Vzz is in 10²¹ V/m², and the splitting is for Q = +751 mb.", "Spin–orbit coupling is left out, which can move the gradients at and beside Ir and Au.", "By ABINIT in r²SCAN, with every atom held where it was in our DFT code's calculation, the isomer shift of ¹⁹³Ir is +2.73 mm/s at Ir. ABINIT freezes the core electrons, so it has a straight-line calibration of its own, which misses 7 measured sites by 0.18 mm/s on average.", "ABINIT's shift is for our DFT code's structure, and comes from a line of its own, fitted to nearly the same measured crystals. The number of sites follows from the structure, which the repeat holds, so it isn't checked."]}], "notes_on_the_results": {"notes": ["By Löwdin's projections, Ir's d orbitals hold 8.03 electrons, and dxy + dx²−y² − (dxz + dyz)/2 − dz² is −0.03, with z along the axis of Vzz. These counts move charge from anions to cations, so they compare only between sites with like neighbours, and to about 0.03 electron. A positive imbalance makes Vzz more positive, but uneven p orbitals, which aren't counted, often outweigh it."]}, "run_times": {"this_property": ["Our DFT code, r²SCAN single point with electric field gradients, 2 runs (12 atoms, 800 eV cutoff): 64 s (252 k-points) and 2.2 min (528 k-points) on 16 vCPUs (AMD EPYC).", "Our DFT code, r²SCAN single point (12 atoms, 252 k-points): 29 s on 16 vCPUs (AMD EPYC).", "Together these used 60 vCPU-minutes."]}}